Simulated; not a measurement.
{"formula": "P2O3F4", "space_group": "Pcca", "property": "refractive index and optical absorption", "method": {"name": "r²SCAN+rVV10 by independent particles, moved to HSE06's gap, without excitons, local fields, phonons or spin–orbit coupling", "program": "dft", "known_error": "In our tests on three crystals of molecules or rare-gas atoms the refractive index was 6 to 9% too high, partly because their relaxed cells are denser than the measured ones."}, "notes": ["The onsets rest on HSE06's gap, which is too narrow in such crystals, and leave out excitons, which lower a real edge and so take back much of that error, or reverse it. In our two tests, that gap lay 0.3 and 0.4 eV above the measured edge of absorption.", "The remaining notes are on the crystal's structure and ground state.", "In a crystal of molecules, the gap in r²SCAN+rVV10 was typically 35 to 45% narrower than by G₀W₀ in our tests."], "structure": {"cell": {"a": 12.048, "b": 6.379, "c": 6.247}, "sites": [["P", "8f", 0.1017, 0.1911, 0.1163], ["O", "4c", 0, 0.2742, 0.25], ["O", "8f", 0.1135, 0.0311, 0.5767], ["F", "8f", 0.0917, 0.3323, 0.9196], ["F", "8f", 0.1983, 0.2969, 0.2318]], "relaxed_in": "r²SCAN+rVV10", "starting_structure": "a measured one from the Crystallography Open Database"}, "values": {"refractive_index_at_long_wavelengths": 1.45, "electronic_permittivity": 2.1, "refractive_index_at_589_nm": 1.46, "refractive_index_at_589_nm_by_polarisation": {"along a": 1.44, "along b": 1.49, "along c": 1.43}, "birefringence_at_long_wavelengths": 0.057, "birefringence_at_589_nm": 0.059, "abbe_number": 95, "onset_of_direct_absorption_at_1_per_μm_eV": 7.93, "onset_above_band_gap_eV": 0.12, "onset_of_direct_absorption_at_10_per_μm_eV": 10.22, "direct_absorption_at_589_nm_per_μm": 0, "efficiency_of_an_ideal_solar_cell_0.5_μm_thick_by_direct_absorption_percent": 0.0}, "ground_state": {"method": "r²SCAN+rVV10", "program": "dft", "energy_above_hull_meV_per_atom": 2, "magnetic_order": "none"}, "notes_on_the_results": {"notes": ["Every transition is moved up by 1.27 eV, which makes the least direct gap 7.80 eV, as in HSE06. That is also its band gap.", "The transition across r²SCAN+rVV10's least direct gap, at Γ, is weak: its Kane energy 2|p|²/m is 0.46 eV, as a mean over polarisations (1.4 along a, 0.00 along b and 0.00 along c). The first transition at that point whose mean Kane energy is 1 eV or more lies 1.85 eV higher.", "Some polarisation reaches 1 per μm at 7.86 eV, and at 9.65 eV all of them do, a spread of 1.79 eV. By axis, it is first reached at 7.86 eV along a, 9.65 eV along b and 7.91 eV along c.", "Up to 15 eV, the mean ε₂, smoothed by 0.1 eV, has peaks of 3.1 at 12.1 eV and 2.5 at 13.7 eV.", "The remaining notes are on the crystal's structure and ground state.", "Its volume ends 7% smaller than in the measured structure from which it began. The calculation leaves out thermal and zero-point expansion."]}, "run_times": {"this_property": ["HSE06 single point with band energies (36 atoms, 18 k-points, bands at 6 k-points): 31 s on 16 vCPUs (AMD EPYC).", "r²SCAN+rVV10 single point with independent-particle optics (36 atoms, 48 k-points, 24-point k-mesh for the optics, 231 bands, k·p interpolation between the k-points): 35 s on 16 vCPUs (AMD EPYC).", "r²SCAN+rVV10 single point with independent-particle optics (36 atoms, 48 k-points, 1 k-point for the optics, 78 empty bands): 22 s on 16 vCPUs (AMD EPYC).", "Together these used 23 vCPU-minutes."]}}